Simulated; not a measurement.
{"step": "ZrCl3* → ZrCl2* + Cl*", "face": "ZrSi₂(021)", "about": "Part of a network of reactions for the thermal atomic layer deposition of ZrSi2 on itself. The slab was cut from the crystal at rev-vdW-DF2's lattice (a = 3.698, b = 14.789, c = 3.674 Å), and is 8.9 Å thick, with its lowest 56% of atoms held and Si outermost. In rev-vdW-DF2 it had the lowest surface energy, by only 2.8%, of 36 endings of 9 low-index faces that aren't polar, each in its smallest cell, at chemical potentials midway between those of the film's equilibria with its two neighbouring solids. In rev-vdW-DF2's tests of this slab with Cl, CO and an adatom, a finer k-mesh than the energies' moved an energy of adsorption by up to 0.02 eV (1.3%), a wider cell (where the site was the same) by 0.03 eV (2.3%), and more held layers by 0.10 eV (7.1%), where the percentages are of those energies' mean size. By rev-vdW-DF2's static energies this ending would take up more Si even at the film's Si-poor limit, so a lone fragment here binds to a face that would probably be partly covered.", "method": "Plane-wave PAW DFT in our DFT code. rev-vdW-DF2 made the structures and vibrations, from starts that learned potentials proposed, and r²SCAN+rVV10, optB88-vdW and RPBE are single points on those structures. optB88-vdW is close kin to rev-vdW-DF2, so their agreement shows little, and RPBE has no dispersion, so it binds large fragments too weakly. A star marks what is adsorbed. Each fragment is alone in its cell on a clean face, where a film that grows is crowded and rough. Energies are electronic, with no zero-point energy unless they say so. The slab is Zr18Si36, with its lowest 30 atoms held, in a cell of 0.92 nm² by 25 Å, with a dipole correction. Its k-mesh is 2×2 shifted for structures and 3×3 for energies, which are extrapolated from a Gaussian smearing of 0.2 eV. Each energy had a search for lower electronic states. rev-vdW-DF2's also tested for a magnet, and the other methods have spin only where it found one. Wavenumbers are with the slab held still, so by the reduced mass the stretch of a bond to one of its atoms is too low, by up to about half where that atom is much the lighter. Reactants and products are each at their lowest found, and apart, from runs that aren't among those timed here. Atoms count as bonded within 1.22 times the sum of their covalent radii plus 0.1 Å, and hollows of different stacking aren't told apart.", "search": "The learned potential PET-MAD began 18 scans and 40 guesses with the bonds half made, and refined the lowest, which it also tried at 24 other places. Another learned potential climbed from 32 copies of the lowest tops. DFT tried 4 of the lowest paths, and a lower one may exist. Moves between sites and conformers are taken to be faster than the step. One calculator jumped between all these structures, which is the likely cause of any warning on its trajectory's energy.", "known_errors": ["Against 15 barriers of small molecules on Ru, Rh, Ir and NiAl, derived from measurements (three are those of functionals that match molecular beams, one of them RPBE), the mean absolute error was 0.41 eV (46% of the mean size) in rev-vdW-DF2, 0.50 (55%) in r²SCAN+rVV10, 0.35 (39%) in optB88-vdW and 0.16 (18%) in RPBE. On average rev-vdW-DF2 put the 7 from the gas 0.56 eV (77%) too low, the 5 splittings on the surface 0.29 eV (31%) too low and the 3 recombinations 0.28 eV (22%) too high. In rev-vdW-DF2, 29 differences between them of over 0.2 eV (0.87 on average) were 58% off, and 86% had the right sign. So rev-vdW-DF2 missed our pass mark (0.2 eV and 25%, with differences under 50% off and 85% right in sign). RPBE met it. Trends between faces are barely tested. No measured case had a halogen, a precursor or a large ligand, or was on Mo or a silicide.", "In all 26 whole reactions that were checked against tabulated enthalpies (of metal halides, carbonyls and RuO₄), all four methods put the way from the gaseous precursor to the film too far uphill, by a mean 1.6 to 1.9 eV a molecule (47% to 57% of the mean size). Their spread doesn't show this error, and how it's shared among the steps is unknown.", "A random 162 steps were searched again on PET-MAD alone, about three times as hard and from another seed. In rev-vdW-DF2 its top was over 0.1 eV lower (about 14% of a typical barrier) in 24, and that much higher in 11. Only 10 of the lower ones were converged saddles that lead to the products, and those were at most 0.5 eV lower.", "As a test of the program alone, VASP made r²SCAN+rVV10 single points on the same structures for 1099 steps of smaller fragments without spin. Its barriers differed from our DFT code's by a mean 0.004 eV (0.6% of their mean size), and by at most 0.03."], "outcome": "The top is a saddle that was converged on DFT's forces, with a negative curvature along its mode. DFT relaxations from its two sides gave the structures before and after it. Those could stop at 0.05 eV/Å, so either may be a shelf and no true minimum.", "top_above_the_reactants_eV": {"rev-vdW-DF2": 0.9, "r²SCAN+rVV10": 1.02, "optB88-vdW": 0.94, "RPBE": 0.94, "range": "0.12 eV, 13% of their mean size (0.12 eV without RPBE)"}, "reaction_energy_eV": {"rev-vdW-DF2": 0.0, "r²SCAN+rVV10": -0.05, "optB88-vdW": 0.07, "RPBE": -0.04, "range": "0.12 eV, of values near zero (0.12 eV without RPBE)", "signs": "differ"}, "rates": {"about": "By transition-state theory, at kT/h over the highest in free energy of the top and the two sides, with no tunnelling, diffusion or count of equivalent paths. Where two fragments meet, a constant is per site, and is to be multiplied by both coverages. The adsorbate's atoms vibrate harmonically on a rigid slab, with imaginary modes and those under 50 cm⁻¹ raised to that, which understates the entropy of what is loosely bound.", "°C": [200, 300, 400], "forward": {"rev-vdW-DF2_zero_point_change_to_the_top_eV": -0.01, "rev-vdW-DF2_prefactor_over_the_top_at_300_°C_per_s": "4.3e+12", "log10_rate_constant_per_s": {"rev-vdW-DF2": [3.2, 4.8, 6.0], "r²SCAN+rVV10": [1.9, 3.8, 5.1], "optB88-vdW": [2.7, 4.5, 5.7], "RPBE": [2.7, 4.5, 5.7], "range": [1.3, 1.0, 0.9], "range_without_RPBE": [1.3, 1.0, 0.9]}}, "backward": {"rev-vdW-DF2_zero_point_change_to_the_top_eV": -0.02, "rev-vdW-DF2_prefactor_over_the_top_at_300_°C_per_s": "6.2e+12", "log10_rate_constant_per_s": {"rev-vdW-DF2": [3.4, 5.0, 6.2], "r²SCAN+rVV10": [1.5, 3.5, 4.9], "optB88-vdW": [3.6, 5.3, 6.4], "RPBE": [2.5, 4.3, 5.6], "range": [2.1, 1.8, 1.5], "range_without_RPBE": [2.1, 1.8, 1.5]}}}, "in_rev-vdW-DF2": {"apart": {"ZrCl3*": "Zr to 3 Si and 3 Zr; Cl to 1 Zr (×2)", "ZrCl2*": "Zr to 3 Si and 3 Zr; Cl to 1 Zr", "Cl*": "Cl to 1 Si and 1 Zr"}, "along_the_path": {"before": {"eV_against_the_top_on_the_structures_mesh": -0.69, "parting_Zr1–Cl2_Å": 2.52, "bonded": "Zr to 3 Si and 3 Zr; Cl to 1 Zr (×2)"}, "top": {"eV_against_the_top_on_the_structures_mesh": 0.0, "parting_Zr1–Cl2_Å": 3.36, "bonded": "Zr to 3 Si and 3 Zr; Cl to 1 Si and 1 Zr; Cl to 1 Zr"}, "after": {"eV_against_the_top_on_the_structures_mesh": -0.42, "parting_Zr1–Cl2_Å": 4.21, "bonded": "Zr to 3 Si and 3 Zr; Cl to 1 Si and 2 Zr; Cl to 1 Zr"}}, "at_the_top": {"bonds_to_the_slab_Å": {"Zr1–Si(s)": [2.63, 2.64, 2.95], "Zr1–Zr(s)": [3.37, 3.45, 3.52], "Cl2–Zr(s)": [2.61], "Cl2–Si(s)": [2.72], "Cl4–Zr(s)": [2.88]}, "own_bonds_Å": {"Zr1–Cl3": 2.37, "Zr1–Cl4": 2.45}, "bader_charge_e": -0.19, "bader_charges_e": {"Zr1": 1.68, "Cl2": -0.64, "Cl3": -0.61, "Cl4": -0.63}, "work_function_eV": {"clean": 4.95, "with_it": 5.43}, "d_band_centre_of_the_bonded_atoms_when_clean_eV": 1.3, "largest_move_of_a_slab_atom_Å": 0.25, "wavenumbers_cm-1": "128i 39 57 73 89 112 117 149 159 204 300 367", "structure_Å": "Zr1 0.00 0.00 0.99; Cl2 -2.97 -1.56 1.25; Cl3 -0.78 1.08 2.95; Cl4 1.95 -1.32 1.68; Si(s) 0.03 0.04 -1.96; Zr(s) 2.31 -1.53 -1.17; Zr(s) -2.62 -0.45 -1.08; Zr(s) -0.56 2.66 -1.13; Si(s) -0.39 -2.10 -0.56; Si(s) 1.78 1.29 -0.44; Si(s) -5.27 -0.79 0.03"}}, "run_times": ["a search for a fragment's poses with the learned potential PET-MAD (58 atoms): 230 s on 16 vCPUs (AMD EPYC).", "a search for a step's saddles with the learned potential PET-MAD (58 atoms): 376 s on 16 vCPUs (Intel Xeon).", "rev-vdW-DF2 search for a saddle and its ends in our DFT code, with the learned potential PET-MAD choosing the steps, 2 runs (58 atoms): 204 to 390 s each on 16 vCPUs (AMD EPYC).", "rev-vdW-DF2 relaxation of a slab in our DFT code (54 atoms): 18 s on 16 vCPUs (AMD EPYC).", "rev-vdW-DF2 single point on a slab in our DFT code, with a search for lower electronic states, 3 runs (54 to 58 atoms): 11 to 247 s each on 16 vCPUs (AMD EPYC).", "r²SCAN+rVV10 single point on a slab in our DFT code, with a search for lower electronic states, 2 runs (54 to 58 atoms): 53 to 105 s each on 16 vCPUs (AMD EPYC, Intel Xeon).", "optB88-vdW single point on a slab in our DFT code, with a search for lower electronic states, 2 runs (54 to 58 atoms): 50 to 107 s each on 16 vCPUs (Intel Xeon).", "RPBE single point on a slab in our DFT code, with a search for lower electronic states, 2 runs (54 to 58 atoms): 16 to 27 s each on 16 vCPUs (AMD EPYC, Intel Xeon).", "searches for saddles and their ends with a learned potential, and not DFT (58 atoms): 4 s on one shared H100.", "rev-vdW-DF2 force constants of an adsorbate by finite differences in our DFT code (58 atoms): 262 s on 16 vCPUs (Intel Xeon)."]}